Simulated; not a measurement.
{"material": "amorphous SiO₂/largely crystalline HfO₂ with an oxide layer of W, at 10.9×10¹⁴ cations/cm²", "family": "thinner and thicker dipole layers between amorphous silica and largely crystalline hafnia", "design": {"dopant": "W", "codopant": null, "share": 50, "cations": 12}, "added_cations_1e14_per_cm2": {"W": 10.88}, "method": "Learned potentials made this structure. NEP89 quenched the two films, and PET-MAD relaxed them, and then, with every mass set to 25 u, melted the middle of the stack at 5000 K, held it at 3200 K for 4.5 ps, cooled it to 1400 K in 9 ps and then to 100 K, and relaxed it. r²SCAN at 500 eV (PAW, Γ point, dipole correction) then relaxed it for up to 12 steps, towards 0.12 eV/Å. Atoms tagged 0 stayed where the potentials put them, and those tagged 2 moved as one body. The undoped stacks' and crystalline oxides' values were calculated beforehand in the DFT code, with the same PAW files. A threshold shift is the vacuum step of a blank, which is the same stack with a layer of HfO₂, less this stack's. Each film's order is measured by the strongest Bragg peak of its outermost 12 cations, which is 1 in a perfect crystal. With only that many atoms, even a glass has a sizeable peak by chance. They are mostly atoms that are held during the melt, so either film can be less ordered nearer the layer. A cell counts only if a chain of bonds to oxygen joins the silica to the hafnia. By our own rule, a bond is within 1.25 times the sum of two covalent radii, or 3.1 Å for Ag, Cd, Hg, Tl, Pb, Bi and Po. This test wasn't applied to the blank's cells, or to those of the check against measurements. The blank's layer has as many cations as this one. What HSE06 adds to the blank is taken from a blank with eight.", "check_against_measurements": "At this dose the method failed its check. With La, Al and Y, mean shifts from the blank were 0.37 V off, where predicting no shift gives 0.29, though the three came out in the measured order. From the stack with no layer, which wasn't the check's zero, they were 0.20 V off. The measured values were interpolated or scaled from other doses, and the other elements and quantities are unchecked at this one. No measured shift was compared for W.", "limits": "There is no silicon channel, gate metal or fixed charge, and the layer was put at the interface by hand. The potentials have no explicit long-range electrostatics. PET-MAD's energies favour large dipoles more than r²SCAN's do, so it probably exaggerates differences between layers. The slab's free faces can set its gap. The melt's height is fixed by an assumed volume for each oxide, which the added thickness mostly repeats.", "zero_of_the_shifts": "The blank only adds HfO₂ to HfO₂, which should shift nothing, yet its vacuum step lies 0.41 ± 0.05 V from that of the stack with no layer, for an unknown cause. So the zero of these shifts is unsure by about that much, and those from the blank were mostly more negative than the measured ones. This layer's mean shift is negative from the blank and positive from the stack with no layer, so the calculation doesn't show which way it moves a threshold.", "threshold_shift_of_all_cells_V": {"mean": -0.392, "standard_error": 0.086, "cells": 108, "mean_from_the_stack_with_no_layer": 0.01}, "r2SCAN": {"vacuum_step_hafnia_less_silica_eV": -1.175, "slab_gap_eV": 2.125, "highest_filled_state_shares": {"O": 0.95, "Si": 0.0, "Hf": 0.05, "W": 0.0}, "lowest_empty_state_shares": {"O": 0.39, "Si": 0.0, "Hf": 0.02, "W": 0.59}, "threshold_shift_V": -0.263, "largest_force_left_eV_per_angstrom": 0.096, "dopants": {"W": {"effective_coordination_number": 4.86, "oxygen_bond_angstrom": 1.857, "share_of_its_oxygens_on_Si": 0.16, "share_of_its_oxygens_on_Hf": 0.5}}, "strongest_Bragg_peak_of_the_outermost": {"Hf": 1.0, "Si": 0.49}, "fewest_bonds_to_cut_to_part_the_films": 6, "Si_O_Si_bridges": 44, "oxygens_on_one_Si": 8, "O_O_bonds": 0}, "structure_from_the_learned_potentials": {"cell_angstrom": [10.5, 10.5, 33.0], "elements": "O Si Si O O Si Si O O Si O O O O O O Si Si O O O O O Si O O O O O Si O O Si Si Si O O O O O Si O Si O O Si O Si O O O O O O Si Si Si O Si O Si O O O O O Si Si Si O O O O O Hf O O O O O Hf O Hf O Hf O O O O Hf O O O O O Hf O Hf Hf O Hf O O Hf Hf O O O O Hf O O Hf O O Hf Hf O Hf Hf O Hf Hf O O O Hf O O O O Hf O Hf O O Hf Hf O O O O O O W O O O O O O O W O W O W O W W O O O O W O O W O O O O O O O W O O O O O O O W W O O O W O O O", "tags": "100010010110110111110011000011111010011100101100100110011100101100100111222212212121221211222221122221211212112212211212111111212112211222111111111111111111111111111111111111111111111111111111", "positions_angstrom": [[1.826, 3.237, 10.964], [0.858, 0.258, 6.648], [0.683, 7.931, 6.301], [0.767, 7.976, 7.931], [8.715, 3.606, 13.212], [5.648, 7.048, 6.555], [1.409, 3.101, 6.714], [2.745, 6.729, 14.516], [6.904, 7.275, 5.503], [3.726, 0.631, 13.13], [8.802, 7.736, 11.092], [8.52, 2.298, 8.176], [4.875, 0.819, 11.969], [7.689, 1.184, 13.602], [2.857, 6.079, 8.02], [2.458, 10.476, 12.323], [1.338, 6.68, 13.7], [7.718, 2.715, 14.098], [7.247, 9.44, 9.587], [1.862, 8.88, 10.279], [10.346, 3.455, 6.455], [1.143, 9.414, 5.767], [4.002, 9.955, 14.268], [8.622, 9.23, 10.462], [4.306, 6.373, 5.899], [8.108, 4.556, 6.954], [7.948, 8.412, 7.588], [8.141, 2.042, 5.703], [8.565, 10.115, 11.822], [7.461, 2.5, 9.45], [7.65, 5.3, 11.655], [1.894, 5.803, 10.436], [4.838, 8.12, 10.7], [8.178, 8.204, 5.967], [4.885, 0.754, 10.345], [1.36, 10.481, 8.171], [1.685, 6.778, 5.773], [3.579, 1.555, 9.738], [4.813, 9.627, 9.941], [1.326, 8.001, 12.731], [8.206, 0.493, 6.256], [6.148, 6.028, 7.703], [8.689, 4.045, 11.666], [6.993, 0.261, 7.351], [1.38, 5.259, 12.889], [2.318, 8.923, 11.846], [1.627, 2.932, 8.301], [8.802, 3.104, 6.78], [9.936, 9.572, 9.61], [5.395, 8.51, 7.284], [6.852, 3.969, 9.206], [8.288, 2.701, 10.834], [4.256, 6.9, 9.831], [9.749, 0.4, 6.771], [2.838, 5.842, 6.426], [2.683, 2.912, 9.597], [7.656, 6.655, 10.784], [6.277, 7.484, 11.09], [6.639, 9.308, 8.02], [1.596, 1.596, 6.08], [1.186, 4.69, 11.389], [2.412, 4.269, 6.141], [3.829, 8.297, 11.948], [6.23, 1.462, 9.73], [9.667, 7.594, 5.777], [8.064, 9.692, 5.262], [3.22, 5.73, 9.51], [0.899, 9.18, 9.022], [7.376, 5.182, 8.272], [8.1, 6.194, 9.279], [10.102, 4.582, 11.12], [3.727, 4.179, 9.506], [4.517, 6.523, 25.927], [4.187, 8.272, 27.738], [3.038, 10.023, 27.312], [6.996, 4.773, 27.692], [4.74, 7.954, 15.906], [9.44, 8.276, 27.735], [7.038, 10.026, 25.732], [8.475, 5.248, 23.455], [0.375, 1.273, 26.205], [1.075, 9.739, 22.064], [5.631, 4.772, 26.213], [8.658, 10.373, 23.082], [3.041, 3.022, 27.309], [1.744, 4.778, 27.688], [3.219, 1.485, 23.668], [7.044, 6.517, 25.73], [3.913, 1.821, 18.966], [6.744, 10.071, 23.475], [4.514, 3.023, 25.919], [4.513, 10.025, 25.927], [9.766, 6.526, 25.922], [1.742, 1.273, 27.678], [9.439, 4.778, 27.738], [2.219, 10.266, 23.729], [8.644, 0.594, 18.141], [8.294, 6.523, 27.315], [5.629, 1.275, 26.217], [9.437, 1.269, 27.733], [8.293, 3.024, 27.32], [1.223, 2.71, 19.102], [1.789, 3.027, 25.726], [1.509, 2.924, 23.594], [8.214, 0.299, 20.098], [7.045, 3.023, 25.734], [6.352, 1.356, 19.458], [9.765, 3.027, 25.93], [0.679, 1.123, 24.149], [7.56, 7.455, 20.518], [9.759, 10.023, 25.917], [6.998, 8.272, 27.684], [6.042, 7.833, 17.613], [1.789, 10.02, 25.725], [1.793, 6.522, 25.725], [4.761, 2.968, 23.306], [6.755, 6.43, 23.638], [4.184, 1.277, 27.738], [7.282, 4.723, 17.575], [3.041, 6.522, 27.313], [3.116, 4.052, 23.296], [5.092, 10.314, 19.781], [1.904, 6.799, 23.588], [3.019, 8.402, 23.685], [6.476, 3.944, 19.331], [1.187, 8.297, 19.669], [0.38, 4.777, 26.211], [0.304, 6.727, 22.199], [1.746, 8.275, 27.682], [3.067, 6.336, 21.757], [0.461, 8.25, 24.128], [8.292, 10.022, 27.314], [6.995, 1.277, 27.693], [9.734, 8.836, 22.588], [5.92, 8.273, 24.091], [4.186, 4.769, 27.732], [0.379, 8.276, 26.207], [5.627, 8.274, 26.213], [6.455, 10.123, 21.447], [5.847, 1.262, 24.039], [5.683, 4.756, 24.073], [3.25, 3.052, 16.767], [8.665, 5.797, 20.978], [3.82, 4.33, 19.686], [9.214, 1.779, 16.884], [4.199, 4.594, 15.019], [1.973, 0.235, 18.629], [1.532, 2.014, 21.647], [8.037, 7.746, 22.663], [8.754, 3.267, 17.907], [9.107, 0.49, 15.566], [10.108, 7.985, 17.08], [3.904, 6.146, 15.864], [8.519, 5.759, 16.28], [2.268, 1.934, 17.768], [6.153, 3.112, 14.099], [1.557, 9.86, 20.191], [4.875, 1.862, 21.473], [4.857, 2.72, 15.423], [9.148, 7.412, 15.812], [0.514, 1.971, 16.847], [7.52, 8.216, 16.388], [5.962, 3.421, 16.7], [5.162, 1.069, 15.948], [0.107, 2.552, 20.676], [3.351, 9.862, 20.717], [5.618, 5.928, 16.885], [4.4, 5.802, 20.742], [2.843, 5.892, 17.155], [4.62, 9.543, 17.838], [8.786, 2.144, 20.683], [5.276, 4.173, 21.554], [0.114, 0.463, 13.428], [0.045, 6.703, 14.663], [8.296, 2.864, 15.596], [5.147, 2.912, 19.982], [8.965, 8.676, 14.275], [2.276, 8.721, 16.18], [4.619, 6.941, 19.411], [7.319, 6.517, 18.723], [6.648, 8.989, 19.287], [0.681, 4.935, 23.956], [0.134, 4.393, 20.544], [3.691, 9.644, 16.079], [9.809, 5.151, 22.245], [8.99, 8.927, 20.604], [10.466, 0.54, 20.14], [3.666, 2.01, 13.978], [9.038, 10.383, 13.633], [5.941, 6.624, 21.63], [2.736, 0.688, 16.441], [10.126, 3.247, 22.539]]}, "structure_after_r2SCAN": {"cell_angstrom": [10.5, 10.5, 33.0], "elements": "O Si Si O O Si Si O O Si O O O O O O Si Si O O O O O Si O O O O O Si O O Si Si Si O O O O O Si O Si O O Si O Si O O O O O O Si Si Si O Si O Si O O O O O Si Si Si O O O O O Hf O O O O O Hf O Hf O Hf O O O O Hf O O O O O Hf O Hf Hf O Hf O O Hf Hf O O O O Hf O O Hf O O Hf Hf O Hf Hf O Hf Hf O O O Hf O O O O Hf O Hf O O Hf Hf O O O O O O W O O O O O O O W O W O W O W W O O O O W O O W O O O O O O O W O O O O O O O W W O O O W O O O", "tags": "100010010110110111110011000011111010011100101100100110011100101100100111222212212121221211222221122221211212112212211212111111212112211222111111111111111111111111111111111111111111111111111111", "positions_angstrom": [[1.856, 3.213, 10.959], [0.858, 0.258, 6.648], [0.683, 7.931, 6.301], [0.767, 7.976, 7.931], [8.722, 3.574, 13.22], [5.648, 7.048, 6.555], [1.409, 3.101, 6.714], [2.824, 6.733, 14.466], [6.904, 7.275, 5.503], [3.743, 0.598, 13.115], [8.826, 7.724, 11.081], [8.52, 2.298, 8.176], [4.88, 0.792, 11.95], [7.709, 1.144, 13.605], [2.857, 6.079, 8.02], [2.461, 10.453, 12.324], [1.404, 6.652, 13.679], [7.732, 2.671, 14.102], [7.264, 9.432, 9.586], [1.882, 8.867, 10.261], [10.346, 3.455, 6.455], [1.143, 9.414, 5.767], [4.061, 9.931, 14.241], [8.634, 9.221, 10.462], [4.306, 6.373, 5.899], [8.108, 4.556, 6.954], [7.948, 8.412, 7.588], [8.141, 2.042, 5.703], [8.582, 10.086, 11.833], [7.468, 2.504, 9.452], [7.683, 5.297, 11.664], [1.914, 5.776, 10.43], [4.861, 8.108, 10.682], [8.178, 8.204, 5.967], [4.897, 0.745, 10.326], [1.36, 10.481, 8.171], [1.685, 6.778, 5.773], [3.593, 1.541, 9.715], [4.836, 9.616, 9.912], [1.358, 7.961, 12.699], [8.206, 0.493, 6.256], [6.148, 6.028, 7.703], [8.711, 4.033, 11.679], [6.993, 0.261, 7.351], [1.446, 5.221, 12.89], [2.337, 8.905, 11.824], [1.627, 2.932, 8.301], [8.802, 3.104, 6.78], [9.947, 9.579, 9.618], [5.395, 8.51, 7.284], [6.852, 3.969, 9.206], [8.304, 2.708, 10.827], [4.279, 6.876, 9.832], [9.749, 0.4, 6.771], [2.838, 5.842, 6.426], [2.697, 2.899, 9.582], [7.678, 6.646, 10.781], [6.298, 7.474, 11.087], [6.639, 9.308, 8.02], [1.596, 1.596, 6.08], [1.219, 4.662, 11.39], [2.412, 4.269, 6.141], [3.856, 8.3, 11.927], [6.245, 1.46, 9.734], [9.667, 7.594, 5.777], [8.064, 9.692, 5.262], [3.237, 5.713, 9.501], [0.899, 9.18, 9.022], [7.376, 5.182, 8.272], [8.116, 6.183, 9.276], [10.13, 4.568, 11.149], [3.743, 4.162, 9.482], [4.524, 6.471, 25.88], [4.194, 8.221, 27.691], [3.046, 9.971, 27.265], [7.003, 4.721, 27.644], [4.789, 7.933, 15.886], [9.448, 8.224, 27.688], [7.046, 9.974, 25.685], [8.509, 5.24, 23.45], [0.382, 1.221, 26.158], [1.085, 9.688, 22.024], [5.639, 4.72, 26.166], [8.688, 10.33, 23.042], [3.049, 2.971, 27.262], [1.751, 4.726, 27.641], [3.237, 1.427, 23.62], [7.052, 6.465, 25.683], [3.914, 1.81, 18.921], [6.776, 10.018, 23.442], [4.522, 2.971, 25.872], [4.52, 9.974, 25.88], [9.773, 6.475, 25.875], [1.75, 1.221, 27.631], [9.447, 4.726, 27.691], [2.23, 10.218, 23.691], [8.666, 0.543, 18.14], [8.302, 6.472, 27.268], [5.637, 1.223, 26.17], [9.445, 1.217, 27.686], [8.3, 2.972, 27.273], [1.233, 2.696, 19.063], [1.796, 2.975, 25.678], [1.522, 2.872, 23.55], [8.25, 0.267, 20.094], [7.052, 2.972, 25.687], [6.363, 1.323, 19.406], [9.772, 2.975, 25.883], [0.696, 1.071, 24.098], [7.587, 7.402, 20.474], [9.766, 9.971, 25.87], [7.006, 8.221, 27.637], [6.101, 7.81, 17.563], [1.796, 9.968, 25.678], [1.801, 6.471, 25.678], [4.782, 2.914, 23.251], [6.758, 6.382, 23.59], [4.191, 1.226, 27.691], [7.316, 4.668, 17.531], [3.049, 6.47, 27.266], [3.139, 3.987, 23.246], [5.13, 10.276, 19.762], [1.915, 6.752, 23.546], [3.02, 8.35, 23.647], [6.527, 3.907, 19.309], [1.205, 8.279, 19.639], [0.387, 4.725, 26.164], [0.312, 6.677, 22.16], [1.753, 8.223, 27.635], [3.082, 6.294, 21.723], [0.467, 8.206, 24.082], [8.3, 9.971, 27.267], [7.003, 1.226, 27.646], [9.747, 8.786, 22.543], [5.934, 8.223, 24.047], [4.193, 4.717, 27.686], [0.386, 8.225, 26.16], [5.635, 8.222, 26.166], [6.489, 10.106, 21.415], [5.86, 1.202, 23.986], [5.694, 4.71, 24.018], [3.236, 3.015, 16.698], [8.66, 5.724, 20.955], [3.86, 4.313, 19.62], [9.236, 1.72, 16.878], [4.235, 4.565, 14.967], [1.954, 0.208, 18.58], [1.54, 1.986, 21.596], [8.039, 7.715, 22.619], [8.796, 3.212, 17.9], [9.106, 0.43, 15.567], [10.161, 7.888, 17.079], [3.958, 6.107, 15.822], [8.561, 5.695, 16.236], [2.288, 1.907, 17.747], [6.17, 3.084, 14.086], [1.579, 9.839, 20.163], [4.901, 1.817, 21.408], [4.871, 2.674, 15.395], [9.216, 7.342, 15.795], [0.541, 1.914, 16.802], [7.589, 8.168, 16.365], [5.946, 3.39, 16.697], [5.245, 1.039, 15.895], [0.109, 2.534, 20.638], [3.37, 9.855, 20.674], [5.658, 5.9, 16.843], [4.413, 5.782, 20.687], [2.878, 5.834, 17.09], [4.66, 9.53, 17.802], [8.789, 2.133, 20.648], [5.308, 4.138, 21.491], [0.134, 0.422, 13.446], [0.12, 6.664, 14.655], [8.302, 2.818, 15.603], [5.183, 2.889, 19.934], [9.011, 8.622, 14.261], [2.291, 8.715, 16.102], [4.606, 6.937, 19.374], [7.337, 6.46, 18.686], [6.661, 8.934, 19.272], [0.704, 4.881, 23.908], [0.174, 4.372, 20.525], [3.73, 9.603, 16.052], [9.818, 5.1, 22.218], [9.015, 8.874, 20.563], [10.476, 0.513, 20.138], [3.674, 1.98, 13.964], [9.059, 10.338, 13.639], [5.959, 6.573, 21.573], [2.824, 0.658, 16.437], [10.107, 3.2, 22.515]]}, "notes_on_the_results": {"note": "This is one small cell. Its step scatters from cell to cell by 0.6 to 1.2 V, depending on the layer, so only the mean of many is a prediction. A state's shares are as the DFT code divides it among the atoms, and another division would give other shares. In 25 of the 108 cells in the mean, cutting 3 bonds or fewer would part the two films. The other 83 have a mean shift of −0.36 ± 0.10 V."}, "run_times": ["melt and quench of 2 cells with the learned potential PET-MAD, 64 runs (192 atoms): 2,823 to 6,207 s each on 4 vCPUs (AMD EPYC, Intel Xeon).", "r²SCAN relaxation, 128 runs (192 atoms): 179 to 1,510 s each on 16 vCPUs (AMD EPYC, Intel Xeon).", "HSE06 single point, 4 runs (192 atoms): 663 to 1,367 s each on 16 vCPUs (AMD EPYC, Intel Xeon)."]}